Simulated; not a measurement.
{"formula": "Al(OH)2Cl·2H2O", "space_group": "C2/c", "property": "relaxed structure and formation energy", "method": {"name": "r²SCAN+rVV10", "program": "dft", "known_error": "On molecular and organic crystals with hydrogen in our tests, none with a Hubbard U, it put 14 formation energies 0.1 eV per atom below their measured enthalpies, and made volumes 5% too small, on average. Its competing phases and elements may have used any of our builds. Put on one zero, their energies agreed within 0.13 meV per atom in nine of ten, but about one magnetic run in fifty ended in another state."}, "notes": ["The hull is built from a list of measured and predicted phases of these elements, in the same method. Most of those were relaxed by a learned potential and then loosely by DFT, which in a few left the potential's cell as it was.", "The formation energy leaves out zero-point energy, which matters with so much hydrogen.", "A label such as O1 counts that element's sites, in the structure's order.", "The formation energy is relative to fcc Al, O₂ molecules, H₂ molecules and Cl₂ molecules.", "Our list of phases has no other structure of this formula, so none was compared.", "The gap in r²SCAN+rVV10 is typically 20 to 30% too narrow, by our tests."], "values": {"formation_energy_eV_per_atom": -1.545, "energy_above_hull_meV_per_atom": 8, "cohesive_energy_eV_per_atom": 4.08, "band_gap_eV": 5.79, "gap_is_direct": false, "least_direct_gap_eV": 5.82, "density_g_per_cm3": 1.81, "volume_Å3_per_atom": 10.1, "magnetic_order": "none", "dimensions_of_bonding": 1, "is_polar": false, "nearest_neighbours_Å": {"O–H": 0.96, "Al–O": 1.84, "H–Cl": 2.18}, "neighbours": {"Al": "6 O (2 at 1.84, 2 at 1.86 and 2 at 1.95 Å) [AlO₆ octahedron, angles 78 to 101°]", "O1": "1 H at 0.96 Å and 2 Al at 1.84 and 1.86 Å (Al–O–Al 102°)", "O2": "2 H at 0.98 Å (105° apart) and 1 Al at 1.95 Å", "H1 and H3": "1 O at 0.98 Å, facing 1 Cl at 2.18 Å (O–H···Cl 160 to 171°)", "H2": "1 O at 0.96 Å, facing 1 Cl at 2.30 Å (O–H···Cl 175°)", "Cl": "4 H at 2.18 Å"}, "shortest_distances_of_other_pairs_Å": {"Al–Al": 2.89}, "lowest_mixture_of_other_formulas": [{"formula": "AlCl3·6H2O", "space_group": "R-3c", "share_of_atoms": 0.611, "formation_energy_eV_per_atom": -1.316, "structure_is_from": "the Materials Project"}, {"formula": "Al(OH)3", "space_group": "P2_12_12_1", "share_of_atoms": 0.389, "formation_energy_eV_per_atom": -1.926, "structure_is_from": "the Materials Project"}], "energy_above_that_mixture_meV_per_atom": 8}, "measured": ["Measured at an unlisted temperature: a = 8.782 Å, b = 13.214 Å, c = 5.128 Å and β = 123.80° (Sun et al., Dalton Transactions, 2013; COD 7023154). The relaxed volume is 1.9% smaller. In the measured cell, the relaxed fractional coordinates put every atom but H within 0.06 Å of its measured place, and every H within 0.40 Å. A measured place of H is often rough, above all where it was found with X-rays, which hardly see H and put it too near the atom that it is bonded to.", "Measured: volume 10.30 Å³/atom (296 K, diffraction)."], "structure": {"cell": {"a": 8.731, "b": 13.146, "c": 5.123, "beta": 124.44}, "sites": [["Al", "4e", 0, 0.0506, 0.25], ["O", "8f", 0.1399, 0.0399, 0.6851], ["O", "8f", 0.1503, 0.1642, 0.2705], ["H", "8f", 0.0906, 0.2166, 0.1055], ["H", "8f", 0.2492, 0.0769, 0.8429], ["H", "8f", 0.268, 0.1502, 0.2961], ["Cl", "4e", 0, 0.6648, 0.25]], "relaxed_in": "r²SCAN+rVV10", "before_relaxation": {"source": "a measured one from the Crystallography Open Database", "space_group": "C2/c", "cell": {"a": 8.782, "b": 13.214, "c": 5.128, "beta": 123.8}, "sites": [["Al", "4e", 0, 0.0516, 0.25], ["O", "8f", 0.1358, 0.0393, 0.6787], ["O", "8f", 0.1488, 0.1614, 0.2616], ["H", "8f", 0.1157, 0.2193, 0.1984], ["H", "8f", 0.2329, 0.067, 0.808], ["H", "8f", 0.2398, 0.1514, 0.258], ["Cl", "4e", 0, 0.6604, 0.25]]}}, "notes_on_the_results": {"notes": ["DFT reaches this structure both by itself and after a learned potential has taken the relaxation's first steps. No distortion of lower symmetry was looked for, except any that an order of spins or orbitals brings, so the crystal may be unstable against one.", "Through its 6 O, Al shares edges with 2 Al. That count leaves out Cl.", "The strongest bonds, judged by their lengths, form chains and single Cl atoms, and the shortest contact between those is H–Cl at 2.18 Å. Between atoms other than H it is O–O at 3.00 Å.", "The Al(OH)₃ in the mixture lies 12 meV per atom below a measured form, which is in space group P2_1/c (COD 1200016).", "The relaxed crystal is itself among the listed phases, one from the Materials Project, and the Materials Project or the COD lists a sample in its space group.", "No moments survive from a start with parallel spins.", "The band gap is indirect, from the zone-boundary point k = (0.5, 0.5, −0.5) to Γ. The least direct gap lies at Γ. Here k is in the reciprocal axes of the conventional cell."]}, "run_times": {"relaxation_and_ground_state": ["r²SCAN+rVV10 single point, 2 runs (24 atoms, 45 k-points, spin-polarised): 9 s each on 16 vCPUs (AMD EPYC).", "r²SCAN+rVV10 relaxation, 4 runs (24 atoms): from 7 s (24 k-points, 5 steps) to 14 s (45 k-points, 10 steps) on 16 vCPUs (AMD EPYC), summing to 43 s.", "r²SCAN+rVV10 single point with band energies, 2 runs (24 atoms, 45 k-points): 6 s (bands at 12 k-points) and 8 s (bands at 97 k-points) on 16 vCPUs (AMD EPYC).", "Together these used 20 vCPU-minutes."]}}